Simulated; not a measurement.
{"formula": "Cs2IrOCl5", "space_group": "Cmcm", "property": "Mössbauer parameters", "of": {"nucleus": "193Ir"}, "method": {"name": "r²SCAN+rVV10", "program": "dft", "known_error": "These runs use the DFT code's usual PAW data, as the ground state did."}, "notes": ["The hyperfine field rests on the calculated magnetic order, leaves out its orbital and dipolar parts, which can be as large, and isn't given as a value. It has hardly been tested at this nucleus, and may be several times off.", "Spin–orbit coupling is left out, which can move the gradients at and beside Ir. In our tests it moved some heavy elements' by next to nothing, and Bi's in Bi₂Se₃ by over half.", "The gradients are those of the magnetic state, whose order, uneven filling of the orbitals or slight distortion can give a site a gradient or an asymmetry that the structure's symmetry forbids.", "The gradient at Ir depends on how its open d shell is filled, which spin–orbit coupling, left out here, can change. In our tests on four salts of Fe with nearly degenerate d orbitals, the splittings were mostly 1.6 to 3 times too large.", "The remaining notes are on the crystal's structure and ground state.", "Without a U, the gap in r²SCAN+rVV10 of a compound with moments on an open d shell can be several times too narrow.", "The magnetic orders were compared without spin–orbit coupling, which is strong on Ir, and can change which is lowest.", "r²SCAN+rVV10 can choose the wrong magnetic order, or give one to a crystal that really has none."], "caution": "The crystal's structure or ground state is in some doubt; see the notes after the results.", "values": {"sites": {"Ir": {"isomer_shift_mm_per_s": -0.46, "quadrupole_splitting_mm_per_s": 0.24, "Vzz_1e21_V_per_m2": 1.51, "asymmetry": 0.47, "Vzz_axis": "along a", "contact_hyperfine_field_T": null}}}, "structure": {"cell": {"a": 7.086, "b": 16.304, "c": 8.526}, "sites": [["Cs", "4c", 0, 0.0316, 0.25], ["Cs", "4c", 0, 0.7255, 0.25], ["Ir", "4c", 0, 0.3896, 0.25], ["O", "4c", 0, 0.4987, 0.25], ["Cl", "4c", 0, 0.2419, 0.25], ["Cl", "16h", 0.2351, 0.3832, 0.0554]], "relaxed_in": "r²SCAN+rVV10", "starting_structure": "a calculated one from the Materials Project"}, "ground_state": {"method": "r²SCAN+rVV10", "program": "dft", "energy_above_hull_meV_per_atom": 34, "magnetic_order": "antiferromagnetic"}, "notes_on_the_results": {"notes": ["The parameters are for atoms at rest. Velocities are for the γ ray of 73 keV. The splitting has the sign of eQVzz, for the ground level's tabulated quadrupole moment Q of +751 mb (Stone, IAEA, INDC(NDS)-0833, 2021).", "At Ir the calculation gives a contact hyperfine field of size 50.5 T.", "By Löwdin's projections in the DFT code, Ir's d orbitals hold 7.17 electrons, and dxy + dx²−y² − (dxz + dyz)/2 − dz² is −0.20, with z along the axis of Vzz. These counts move charge from anions to cations, so they compare only between sites with like neighbours, and to about 0.03 electron. A positive imbalance makes Vzz more positive, but uneven p orbitals, which aren't counted, often outweigh it.", "The isomer shift is against Ir metal, from the density at the nucleus by a straight line that is fitted to the measured shifts of 7 sites. So few sites make the known error itself unsure, and five of them are complex ions, which we calculated in salts of our own choice.", "The remaining notes are on the crystal's structure and ground state.", "By the formula's charges, its Ir has four 5d electrons, and in an octahedron spin–orbit coupling usually leaves such an ion with no moment (J = 0). So the real crystal may well have no moments on Ir, and no order of them. In our tests K₂OsBr₆ and Ba₂YIrO₆ kept their moments even with the coupling, though both are really non-magnetic (Warzanowski et al., doi:10.1103/PhysRevB.108.125120, 2023; and Hammerath et al., arXiv:1707.06027, 2017).", "We don't give the band gap with spin–orbit coupling, which is in doubt."]}, "run_times": {"this_property": ["r²SCAN+rVV10 single point with electric field gradients (36 atoms, 72 k-points, spin-polarised): 1.7 min on 16 vCPUs (Intel Xeon).", "r²SCAN+rVV10 single point (36 atoms, 72 k-points, spin-polarised): 2.6 min on 16 vCPUs (AMD EPYC).", "Together these used 69 vCPU-minutes."]}}